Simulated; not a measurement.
{"film": "amorphous In–Sn oxide (In:Sn = 9:1)", "defect": "an oxygen vacancy", "series": "Oxygen vacancies in amorphous In–Sn oxide (In:Sn = 9:1), from site to site", "method": "Plane-wave PAW DFT in our DFT code, at the one k-point (¼, ¼, ¼) and at the film's own fixed lattice. r²SCAN found the structures, with the middle of a smooth cutoff at 330 eV in the searches and then at 540 eV. HSE06, DD-PBE0 and HISS are single points at those structures, at 510 eV. DD-PBE0 has 1/ε∞ = 0.242 of exact exchange, by the film's calculated ε∞, and HISS is a double range-separated hybrid. An even number of electrons was relaxed without spin, and then tested for a lower magnetic state in r²SCAN, but in the hybrids only at saddles with a narrow gap. \"HSE06, relaxed\" is no single point, but has each structure converged again in HSE06. At each charge DFT relaxed starting structures about the site, and for a full shell that stayed there a learned potential proposed more. The lowest form at the site was taken, which needn't be the lowest in the cell. Where hops were searched, it then settled, step by step, into any lower minimum that it reaches with its electrons kept, either over less than 0.2 eV or, if that minimum is no hop away, by a way no higher than its lowest hop. Values are for the settled form unless they say otherwise. A vacancy lies at that O site of the perfect film which is left over when all O are matched to those by the least movement, so it can move while trapped electrons stay on some of the same metals. An ionised one often settles at another site, and its main level then includes that move. Annealing, which wasn't done, would let an ionised one find lower sites and the glass close up further about it, and so raise its levels. Where no other start held two electrons, some moved metals or an O by 1 to 3 Å to make room for them, and how fast such a form arises is unknown. A formation energy has the Fermi level at the conduction edge, counts O from ½O₂ and H from ½H₂ at rest, and has Kumagai and Oba's correction for a charge's images. A level (q/q′) is the Fermi level at which those charges tie. Levels are counted from the same method's conduction edge in the perfect cell, with its atoms at rest, so a negative one is in the gap and a positive one in the band. That edge is at Γ, from a 2×2×2 mesh. Electrons that spread over more than a quarter of the atoms are the band's, and give no value. Atoms' shares and charges, lengths and harmonic wavenumbers are r²SCAN's. A free energy adds the ideal gas and three modes for each atom that comes or goes, and no other change in the film's vibrations or edges. To see whether the glass itself had relaxed, each full shell's form was undone, with any missing O put back in the best of up to 25 holes. A form one hop away wasn't, and may include such a gain. It's the end of one of the lowest few hops, and others may end lower. A metal counts as bonded to O and to H within 2.65 and 2.45 Å for In and 2.6 and 2.35 Å for Sn. A bond to O is broken or made if it passes that by 0.15 Å on both sides. Coordinates are in Å from the O, the vacant site, the H or the middle of two H.", "film's_making": "The film is modelled by 6 cubic and periodic cells of 153 atoms, with no surface and no hydrogen of their own. They're fully oxidised (In at +3, Sn at +4), so no cation dopes them, and they have no carriers. A learned potential cooled each from a melt, at 30 K/ps from 1,900 to 700 K, at no pressure. Its cations began mixed at random, and cells so small can't show whether they would separate. 6 more of this film's cells were dropped for beginning to crystallise. r²SCAN relaxed the cells to zero pressure, though a cube keeps a shear stress, mostly of 1 to 2 GPa, and aged them: it put a vacancy (neutral, and +2) or a proton at each O, or a hydride beside each metal atom, relaxed, undid that and relaxed again, and kept forms that were over 0.04 eV lower with no O–O or metal–metal bond. A wider search can still find lower ones. A sputtered or ALD film isn't made so, and its structure may differ.", "known_errors": "A random sample of defects was repeated, across some tens of amorphous oxides of In or Sn with various other cations. At the same structures, 34 r²SCAN levels differed in VASP by 0.03 eV, and 70 formation energies by 0.05 (root mean squares; 2 and 4% of the gap). From each method's conduction edge, 136 levels lay on average 0.53 eV higher in r²SCAN than in the RPA with G₀W₀'s edge, and 0.38 higher in HSE06 (20 and 14% of G₀W₀'s gap). DD-PBE0's and HISS's differed from the RPA's by 2 and 4% of it (root mean squares), though their gaps are 19 and 23% wider. None of those was a one-electron level, or that of a hydroxyl's own search. The following tests are of the same methods in amorphous In–Ga–Zn oxides, and not in this film. At 34 sites r²SCAN's search was repeated with twice the effort and another seed. Of their 60 forms, 49 kept their energy within 0.05 eV. Seven came out lower, by up to 0.4 eV (about 30% of r²SCAN's gap), and four higher, by up to 0.75. Forms in five compositions were relaxed again in cells eight times as large, in r²SCAN at the lower cutoff and with no new search. Some bare vacancies then gave their electrons to the band, and fell by 0.4 to 1.5 eV (30% of r²SCAN's gap or more), so the small cell can hold forms that a film wouldn't. They were all three neutral ones whose filled level lay within 0.3 eV of the conduction edge, three of 13 from there to 0.7, and seven of nine at +1 within 0.6, but none of 13 deeper forms. With electrons kept at the defect, 39 levels moved by 0.05 eV (root mean square; 4% of that gap), and 81 formation energies by 0.06, but 20 others, in which more than five atoms move over 0.5 Å, by 0.18 (15%). Where the ionised vacancy barely stays at its site, how far it settles depends on the search. ", "lab_check": "Nothing that this method gives for defects in this film has been checked against measurements. Against six measured amorphous oxides with Sn or Mg, HSE06's gaps were on average 31% too narrow, and HISS's and DD-PBE0's 12 and 15% off (root mean squares). What follows is of the same method in oxides of In, Ga and Zn alone. We found no measured thermodynamic level or formation energy of this defect in an amorphous film, so those and their trends with composition are unchecked. In crystalline ZnO, each method makes the vacancy deep, with no stable +1 charge, as is observed. Its filled level's depth there was 32% (1.0 eV) less than its absorption peak's energy in HSE06, which misses our bar of 0.8 eV, and 9 to 11% less in DD-PBE0 and HISS. With no bar set, 53 neutral vacancies' filled levels in amorphous InGaZnO₄ were compared with the mean optical depths of states in two sorts of transistor, which were put down to vacancies only by comparison with DFT. On average HSE06's were 17 and 31% too shallow, DD-PBE0's 36 and 13% too deep, and HISS's within 15%. HSE06's gap of amorphous InGaZnO₄ is 21% under measured ones, and DD-PBE0's and HISS's are 8 to 9% over.", "cell": {"atoms": "In54 Sn6 O93", "side_Å": 12.66, "film's_density_g/cm³": 6.94}, "site": "cell 1, site 117 (In2Sn), an O that was chosen at random, apart from its cell's others", "that_O_in_the_perfect_film": {"its_metals_(and_how_many_O_each_has)": "Sn at 2.01 Å (5 O), In at 2.14 Å (6 O), In at 2.23 Å (6 O)", "Bader_charge_e": -1.3, "electron's_potential_energy_over_the_mean_at_O_eV": 0.55, "atoms_within_3.5_Å_xyz": "O 0.00 0.00 0.00; Sn -0.09 -1.93 -0.52; In -1.04 0.87 1.66; In 0.69 1.93 -0.88; O 1.29 -2.03 1.01; O 2.11 1.52 0.87; In 2.68 -0.45 0.56; O -0.71 1.35 -2.43; O -2.80 0.47 0.46; O 2.11 0.59 -1.88; O -0.59 2.81 0.59; O -0.25 -1.62 -2.49; O -1.15 -1.08 2.59; In -2.59 1.15 -1.60; O -1.87 -2.77 -0.15"}, "cell's_gap_eV": {"r²SCAN": 0.95, "HSE06": 1.93, "DD-PBE0": 2.54, "HISS": 2.89, "HSE06, relaxed": 1.98}, "calculated_static_permittivity_in_the_correction": 17.5, "charges": [{"charge": "+2", "starting_structures": "27, of which 1 went to another place or bonding", "film's_change": {"furthest_move": "O by 1.03 Å", "move_over_0.5_Å": "2 O and 1 Sn", "bonds_broken": "4 In–O", "bonds_made": "1 In–O"}, "atoms_within_3.5_Å_xyz": "O 1.20 -1.83 0.48; In -1.11 0.98 1.81; In 0.73 2.16 -0.94; O -0.61 1.18 -2.18; O 1.93 1.49 0.83; O -2.60 0.33 0.45; Sn 0.19 -2.42 -1.11; In 2.74 -0.39 0.35; O 2.14 0.58 -1.79; O -0.63 2.75 0.60; O -1.08 -1.00 2.60; O -0.36 -1.56 -2.75; In -2.57 1.17 -1.58; O -1.66 -2.84 -0.39", "formation_energy_eV": {"r²SCAN": 1.39, "HSE06": 1.56, "DD-PBE0": 2.11, "HISS": 2.73, "HSE06, relaxed": 1.61}, "of_which_the_images'_correction_in_r²SCAN_eV": 0.33, "to_add_for_a_free_energy_eV": {"for its O, against 0.2 bar of O₂": {"100 °C": -0.39}}}, {"charge": "+1", "starting_structures": "1, of which 1 gave electrons to the conduction band", "no_form": "r²SCAN found none here, and the hybrids weren't tried."}, {"charge": "0", "starting_structures": "55, of which 52 gave electrons to the conduction band and 3 went to another place or bonding", "no_form": "r²SCAN found none here, and the hybrids weren't tried."}], "level_(+2/0)_from_the_conduction_edge_eV": "None was found: in r²SCAN no starting structure held further electrons at the defect while that stayed at its site, so there it's a shallow donor.", "note_on_the_runs": "A run of rough relaxations has up to four, with the time of all and the steps of the longest.", "run_times": ["rough r²SCAN relaxations of a search, in our DFT code, 25 runs (152 to 153 atoms): 58 to 1,446 s each on 4 vCPUs (AMD EPYC, Intel Xeon).", "relaxations with a learned potential, and not DFT (152 atoms): 6 s on one shared H100.", "r²SCAN relaxation and single point, in our DFT code, 3 runs (152 to 153 atoms): 137 to 649 s each on 8 vCPUs (AMD EPYC, Intel Xeon).", "single points in HSE06, DD-PBE0, HISS, with the search for lower states, in our DFT code, 2 runs (152 to 153 atoms): 49 to 58 s each on one H100.", "HSE06 relaxation and single point, in our DFT code, 2 runs (152 to 153 atoms): 20 s each on one H100.", "the molecule O₂ in each method, in our DFT code (2 atoms): 290 s on 8 vCPUs (AMD EPYC).", "r²SCAN force constants by finite differences, in our DFT code (153 atoms): 144 s on 8 vCPUs (AMD EPYC).", "single points in r²SCAN, HSE06, DD-PBE0, HISS, with the search for lower states, in our DFT code (153 atoms): 130 s on one H100.", "single points in HSE06, with the search for lower states, in our DFT code (153 atoms): 33 s on one H100."]}